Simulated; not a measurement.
{"formula": "U3Pt3Sn4", "space_group": "I-43d", "property": "relaxed structure and formation energy", "method": {"name": "r²SCAN", "program": "dft", "known_error": "On compounds of Pa to Cm in our tests, with or without rVV10, it missed over 50 measured formation enthalpies by 0.07 to 0.08 eV per atom and 147 volumes by 2.2% on average. Its competing phases and elements may have used any of our builds. Put on one zero, their energies agreed within 0.13 meV per atom in nine of ten, but about one magnetic run in fifty ended in another state."}, "notes": ["A learned potential took the relaxation's first steps, and DFT finished it. No distortion of lower symmetry was looked for, except any that an order of spins or orbitals brings, so the crystal may be unstable against one.", "The values with spin–orbit coupling rest on a further run, with no atom moved and the spins started along c. All the others leave it out. With Pa to Cm we haven't tested the coupling's effect on the formation energy against measurement, and it can differ much between functionals and between programs.", "The hull is built from a list of measured and predicted phases of these elements, in the same method. Most of those were relaxed by a learned potential and then loosely by DFT, which in a few left the potential's cell as it was.", "In our tests the cohesive energies of 22 transition metals missed by 0.4 eV per atom on average, and a compound carries its elements' errors in proportion.", "In our tests the cohesive energies of Th to Cm missed by up to 1 eV per atom.", "The states at the Fermi level are averaged over about 0.1 eV.", "The formation energy is relative to α-U, fcc Pt and grey Sn.", "Our list of phases has no other structure of this formula, so none was compared.", "r²SCAN puts grey tin, the reference for Sn, about 0.1 eV per atom too far below white tin, the metal (against the real difference in Mehl et al., arXiv:2010.07168). So a metal's formation energy can be about 0.1 eV too high for each Sn atom, as our fit to measured intermetallics also finds, with a wide scatter. That changes its energy above the hull only where elemental Sn is a competing phase.", "A partly filled 5f shell has several states in r²SCAN, and a calculation can end in one that is up to 0.1 eV per atom above the lowest, with another gap and another ranking of the magnetic orders. In our tests, r²SCAN's volumes for metals with moments on uranium ran from 4% too small to 7% too large.", "The moments on uranium are the spins alone, without the orbital moment, which opposes the spin and is usually as large or larger. The real moments on uranium, and their order, may be quite different, and in many such metals they vanish.", "Uranium has no stable isotope, so this crystal is radioactive.", "DFT can miss strong correlation in the 5f bands of uranium, so the real states at the Fermi level may be quite different.", "r²SCAN can give a metal moments that are too large, or that the real one lacks, and can choose the wrong order."], "caution": "Some of these results are doubtful; see the notes after them.", "values": {"formation_energy_eV_per_atom": -0.676, "energy_above_hull_meV_per_atom": 16, "cohesive_energy_eV_per_atom": 5.32, "band_gap_eV": 0.0, "states_at_fermi_level_per_eV_per_atom": 0.97, "unenhanced_sommerfeld_coefficient_mJ_per_K2_per_mol_of_atoms": 2.29, "density_g_per_cm3": 12.51, "volume_Å3_per_atom": 23.54, "magnetic_order": "antiferromagnetic", "kind_of_order_is_decided_in_this_method": true, "net_moment_μB_per_formula_unit": 0.0, "formation_energy_with_spin_orbit_eV_per_atom": -0.679, "band_gap_with_spin_orbit_eV": 0.0, "states_at_fermi_level_with_spin_orbit_per_eV_per_atom": 1.01, "dimensions_of_bonding": 3, "is_polar": false, "nearest_neighbours_Å": {"Pt–Sn": 2.75, "U–Pt": 3.0}, "neighbours": {"U": "4 Pt at 3.00 Å and 8 Sn (4 at 3.38 and 4 at 3.41 Å)", "Pt": "4 Sn at 2.75 Å and 4 U at 3.00 Å", "Sn": "3 Pt at 2.75 Å and 6 U (3 at 3.38 and 3 at 3.41 Å)"}, "shortest_distances_of_other_pairs_Å": {"Sn–Sn": 3.64}, "lowest_mixture_of_other_formulas": [{"formula": "UPtSn", "space_group": "F-43m", "share_of_atoms": 0.825, "formation_energy_eV_per_atom": -0.769, "structure_is_from": "the Materials Project"}, {"formula": "USn3", "space_group": "Pm-3m", "share_of_atoms": 0.1, "formation_energy_eV_per_atom": -0.253, "structure_is_from": "the Materials Project"}, {"formula": "PtSn2", "space_group": "Fm-3m", "share_of_atoms": 0.075, "formation_energy_eV_per_atom": -0.438, "structure_is_from": "the Materials Project"}], "energy_above_that_mixture_meV_per_atom": 16}, "structure": {"cell": {"a": 9.802}, "sites": [["U", "12a", 0.375, 0, 0.25], ["Pt", "12b", 0.875, 0, 0.25], ["Sn", "16c", 0.0848, 0.0848, 0.0848]], "relaxed_in": "r²SCAN", "before_relaxation": {"source": "a calculated one from the Materials Project", "space_group": "I-43d", "cell": {"a": 9.753}, "sites": [["U", "12a", 0.375, 0, 0.25], ["Pt", "12b", 0.875, 0, 0.25], ["Sn", "16c", 0.0879, 0.0879, 0.0879]]}}, "notes_on_the_results": {"notes": ["The relaxed crystal is itself among the listed phases, one from the Materials Project, and the Materials Project or the COD lists a sample in its space group.", "A distortion to a lower symmetry strains the crystal by up to 0.2% and shifts atoms by up to 0.02 Å, which is averaged out in the structure that is given."]}, "run_times": {"relaxation_and_ground_state": ["r²SCAN single point, 2 runs (20 atoms, spin-polarised): 99 s (3×3×3 k-mesh) and 5.1 min (108 k-points, light settings) on 4 vCPUs (AMD EPYC).", "r²SCAN single point, 10 runs (20 atoms, spin-polarised): from 70 s to 24 min (both of those: 5×5×5 k-mesh, light settings) on 16 vCPUs (AMD EPYC), summing to 73 min.", "r²SCAN single point, 4 runs (spin-polarised): from 13 min (20 atoms, 6×6×6 k-mesh) to 62 min (40 atoms, 64 k-points, light settings) on 32 vCPUs, summing to 2.3 h.", "r²SCAN relaxation, 3 runs (20 atoms, 5×5×5 k-mesh, spin-polarised): from 4.7 min to 38 min (both of those: 6 steps) on 16 vCPUs (AMD EPYC), summing to 57 min.", "r²SCAN relaxation, 4 runs (20 atoms, spin-polarised): from 11 min (6×6×6 k-mesh, 2 steps) to 1.8 h (5×5×5 k-mesh, 9 steps) on 32 vCPUs, summing to 4.1 h.", "r²SCAN single point (20 atoms, 5×5×5 k-mesh, light settings): 30 s on 4 vCPUs (AMD EPYC).", "r²SCAN single point, 3 runs (spin-polarised, light settings): from 95 s (20 atoms, 5×5×5 k-mesh) to 4.4 min (40 atoms, 64 k-points) on 16 vCPUs (AMD EPYC), summing to 8.1 min.", "r²SCAN relaxation, with its SCF unconverged, 4 runs (20 atoms, spin-polarised): from 5.8 min to 13 min (both of those: 5×5×5 k-mesh) on 16 vCPUs (AMD EPYC), summing to 37 min.", "r²SCAN relaxation, with its SCF unconverged (20 atoms, 6×6×6 k-mesh, spin-polarised): 1.9 min on one H100 GPU.", "r²SCAN single point, with its SCF unconverged, 2 runs (spin-polarised): 14 min (20 atoms, 192 k-points) and 24 min (40 atoms, 64 k-points, light settings) on 16 vCPUs (AMD EPYC).", "r²SCAN single point with band energies (20 atoms, 6×6×6 k-mesh, bands at 244 k-points, spin-polarised): 21 s on one H100 GPU.", "r²SCAN single point with density of states (20 atoms, 45 k-points, 360-point k-mesh for the density of states, spin-polarised): 3.4 min on 16 vCPUs (AMD EPYC).", "r²SCAN+SOC single point with density of states (20 atoms, 45 k-points, 360-point k-mesh for the density of states): 5.3 min on 16 vCPUs (AMD EPYC).", "Together these used 263 vCPU-hours and 2.2 min of an H100."]}}